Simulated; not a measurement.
{"formula": "C16H28Cu4I4N4O2S2", "space_group": "P-1", "property": "Bader charges", "method": {"name": "r²SCAN+rVV10, with Bader's analysis of the density", "program": "our DFT code", "known_error": "In our tests on over 100 crystals, our DFT code's and VASP's mean charges of an element differed by 0.01 e in the median, and by about 0.3 e at most, in perchlorates, where our DFT code's match a calculation with all the electrons."}, "notes": ["Sites are numbered by element in the order of the structure's list, and are given only where an element's atoms differ by 0.05 e or more.", "A Bader charge is not an oxidation state: in a salt it's usually smaller, and in an alloy it also counts how the atoms share the space.", "Our own script averages the atoms' charges, and gives any maximum of the density on a bond between two like atoms of a non-metal or metalloid to those atoms.", "The values leave out spin–orbit coupling.", "The remaining notes are on the crystal's structure and ground state.", "r²SCAN binds monovalent Cu in halides too weakly against divalent Cu and the metal, by 0.3 to 0.5 eV for each Cu atom in our tests against measurement. So it makes the real CuCl, CuBr and CuI unstable, and halides with less Cu too stable.", "r²SCAN+rVV10 puts Cu's and Ag's filled d levels too high, so such a compound's gap is typically 0.6 to 1.1 eV too narrow, and can close."], "values": {"mean_charges_e": {"N": -1.33, "H": 0.07, "Cu": 0.46, "C": 0.37, "O": -1.25, "S": -0.04, "I": -0.48}, "charges_of_unlike_sites_e": {"N1": -1.28, "N2": -1.39, "H1": 0.04, "H2": 0.07, "H3": 0.07, "H4": 0.07, "H5": 0.08, "H6": 0.07, "H7": 0.06, "H8": 0.07, "H9": 0.05, "H10": 0.02, "H11": 0.14, "H12": 0.08, "H13": 0.08, "H14": 0.12, "Cu1": 0.38, "Cu2": 0.53, "C1": 1.5, "C2": 0.35, "C3": -0.09, "C4": -0.02, "C5": 0.36, "C6": -0.15, "C7": 0.06, "C8": 0.98, "I1": -0.43, "I2": -0.53}, "mean_basin_volumes_Å3": {"N": 14.9, "H": 6.3, "Cu": 14.1, "C": 8.6, "O": 16.7, "S": 17.8, "I": 46.7}}, "structure": {"cell": {"a": 7.206, "b": 9.022, "c": 12.456, "alpha": 112.58, "beta": 94.94, "gamma": 103.4}, "sites": [["N", "2i", 0.0323, 0.3667, 0.0237], ["N", "2i", 0.4596, 0.9115, 0.8008], ["H", "2i", 0.0061, 0.3229, 0.8448], ["H", "2i", 0.0622, 0.86, 0.7441], ["H", "2i", 0.0814, 0.4224, 0.26], ["H", "2i", 0.0582, 0.0221, 0.4042], ["H", "2i", 0.1168, 0.0644, 0.1766], ["H", "2i", 0.1963, 0.7883, 0.1164], ["H", "2i", 0.2614, 0.9746, 0.3377], ["H", "2i", 0.2612, 0.5516, 0.1596], ["H", "2i", 0.2681, 0.3545, 0.1932], ["H", "2i", 0.2813, 0.5275, 0.0134], ["H", "2i", 0.2826, 0.1396, 0.9923], ["H", "2i", 0.2976, 0.1036, 0.4923], ["H", "2i", 0.3896, 0.2642, 0.9187], ["H", "2i", 0.4631, 0.7564, 0.9673], ["Cu", "2i", 0.1507, 0.4455, 0.5236], ["Cu", "2i", 0.4425, 0.7039, 0.6671], ["C", "2i", 0.0103, 0.7401, 0.9232], ["C", "2i", 0.086, 0.6686, 0.0887], ["C", "2i", 0.0842, 0.1747, 0.239], ["C", "2i", 0.1142, 0.3128, 0.1962], ["C", "2i", 0.1798, 0.5287, 0.0743], ["C", "2i", 0.2126, 0.0683, 0.4051], ["C", "2i", 0.4117, 0.1798, 0.9592], ["C", "2i", 0.4413, 0.0319, 0.872], ["O", "2i", 0.1423, 0.8726, 0.9705], ["S", "2i", 0.2545, 0.2554, 0.379], ["I", "2i", 0.2191, 0.7229, 0.4953], ["I", "2i", 0.319, 0.4522, 0.7234]], "relaxed_in": "r²SCAN+rVV10", "starting_structure": "a measured one from the Crystallography Open Database"}, "ground_state": {"method": "r²SCAN+rVV10", "program": "our DFT code", "energy_above_hull_meV_per_atom": 180, "magnetic_order": "none"}, "notes_on_the_results": {"notes": ["The basins leave out 4% of the cell, where the density is under 0.001 electrons per bohr³."]}, "run_times": {"this_property": ["Our DFT code, r²SCAN+rVV10 single point with Bader charges (60 atoms, 60 k-points): 48 s on 16 vCPUs (AMD EPYC)."]}}